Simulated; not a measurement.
{"formula": "SrWO4", "space_group": "P2_1/c", "property": "band gap", "method": {"name": "HSE06, without phonons or spin–orbit coupling, but for the values that name the coupling", "program": "dft"}, "notes": ["The change that spin–orbit coupling makes to the gap is from HSE06 made self-consistent with it.", "Coordinates of k are in the reciprocal axes of the conventional cell."], "structure": {"cell": {"a": 7.137, "b": 7.536, "c": 8.735, "beta": 126.71}, "sites": [["Sr", "4e", 0.1723, 0.1514, 0.2725], ["W", "4e", 0.3159, 0.6653, 0.1966], ["O", "4e", 0.1262, 0.6482, 0.6107], ["O", "4e", 0.1839, 0.0032, 0.7477], ["O", "4e", 0.3368, 0.6044, 0.0112], ["O", "4e", 0.3909, 0.2189, 0.1117]], "relaxed_in": "r²SCAN", "starting_structure": "a guess, made by putting other elements into another crystal's structure, and relaxing or resizing it with learned potentials"}, "values": {"band_gap_eV": 6.33, "gap_type": "indirect", "valence_top_at": "zone-boundary point k = (0.5, 0, 0)", "conduction_bottom_at": "Γ", "least_direct_gap_eV": 6.39, "least_direct_gap_at": "Γ", "band_gap_with_spin_orbit_eV": 6.32, "least_direct_gap_with_spin_orbit_eV": 6.37}, "ground_state": {"method": "r²SCAN", "program": "dft", "energy_above_hull_meV_per_atom": 65, "band_gap_eV": 5.29, "band_gap_with_spin_orbit_eV": 5.27, "magnetic_order": "none"}, "notes_on_the_results": {"notes": ["The remaining notes are on the crystal's structure and ground state.", "The crystal lies 65 meV per atom above another structure of this formula, one from the Materials Project in space group I4_1/a."], "on_the_method": {"known_error": "In our tests on 35 oxides of early transition metals to which it gave over 4 eV, HSE06's gap was always wider than the measured one, mostly an edge of absorption, by 1.0 eV on average."}}, "run_times": {"this_property": ["HSE06 single point with band energies, 2 runs (24 atoms): 12 s (12 k-points, bands at 1 k-point) and 24 s (20 k-points, bands at 6 k-points) on 16 vCPUs (AMD EPYC).", "HSE06+SOC single point with band energies (24 atoms, 12 k-points, bands at 1 k-point): 61 s on 32 vCPUs (AMD EPYC).", "Together these used 42 vCPU-minutes."]}}